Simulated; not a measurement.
{"formula": "BiSbS3", "space_group": "Pnma", "property": "large polarons", "method": {"name": "r²SCAN+rVV10, by Fröhlich's model and Feynman's solution of it, from the band masses, the Born charges and the vibrations at Γ, with the response to a field in r²SCAN", "program": "dft", "known_error": "In our tests on six simple semiconductors and halides, the electrons' coupling lay within 20% of the value that follows from measurements in five (listed by Devreese, arXiv:cond-mat/0004497) and was half of it in CuCl (whose measured phonon we took from memory), and holes, edges of d or f bands and compounds of Pb, Bi or Po weren't tested."}, "notes": ["Spin–orbit coupling is left out. Where an edge is made of the levels of Bi or Sb, other than s levels, it can change that carrier's mass severalfold, and the other values change with the mass.", "Masses are in electron masses, at the polar phonons' energy from each band edge, and α is the Fröhlich coupling. The model leaves out short-range forces, which can trap a carrier whatever its α.", "Here k is in the reciprocal vectors of the cell that is given.", "The remaining notes are on the crystal's structure and ground state.", "Without spin–orbit coupling, the gap in r²SCAN+rVV10 of a compound of Pb, Bi or Po can be far wider than the real one, as it is in PbTe and Bi₂Te₃.", "With spin–orbit coupling a gap in r²SCAN+rVV10 is usually too narrow, so it needn't be nearer the real one than the gap without."], "caution": "Some of these results are doubtful; see the notes after them.", "values": {"electron_frohlich_coupling": 1.17, "electron_polaron_binding_meV": 29, "electron_polaron_mass_m_e": 0.44, "hole_frohlich_coupling": null, "hole_polaron_binding_meV": null, "hole_polaron_mass_m_e": null, "mean_longitudinal_polar_phonon_meV": 26}, "structure": {"cell": {"a": 10.571, "b": 3.935, "c": 12.783}, "sites": [["Bi", "4c", 0.1668, 0.25, 0.0334], ["Sb", "4c", 0.0325, 0.25, 0.6404], ["S", "4c", 0.1383, 0.25, 0.4653], ["S", "4c", 0.3216, 0.25, 0.2059], ["S", "4c", 0.4641, 0.25, 0.6245]], "relaxed_in": "r²SCAN+rVV10", "starting_structure": "a calculated one from the Alexandria database"}, "ground_state": {"method": "r²SCAN+rVV10", "program": "dft", "energy_above_hull_meV_per_atom": 25, "magnetic_order": "none"}, "notes_on_the_results": {"notes": ["ε∞ is 10.44 and ε₀ is 47.8, and 1/ε∞ − 1/ε₀, as a mean over directions, is 0.0739. The longitudinal polar modes that screen most lie between 18 and 38 meV.", "Electrons, at a point near k = (0.36, 0, 0): the conductivity mass is 0.34, and α uses ⟨√m⟩² = 0.40. Summed over the polar modes, α is 1.17, and with a mean phonon of 25 meV the length √(ħ/2mω) is 19.6 Å. The polaron is bound by 29.2 meV, and its mass is 0.44. With the band's anisotropy, the coupling adds to the polaron's mass, to first order, as α = 1.42 would in a round band. By direction and band, the masses run from about 0.16 to 1.7 or more, so one mass stands for them only roughly.", "Holes, at a point near k = (0.05, 0.05, 0.33): the conductivity mass is 2.3, and α uses ⟨√m⟩² = 2.4. Summed over the polar modes, α is 2.80, and with a mean phonon of 25 meV the length √(ħ/2mω) is 8.1 Å. The polaron is bound by 72.3 meV, and its mass is 4.8. With the band's anisotropy, the coupling adds to the polaron's mass, to first order, as α = 3.50 would in a round band. By direction and band, the masses run from about 1.3 to 19 or more, so one mass stands for them only roughly. The band is no ellipsoid, and by a rough estimate its warping could change the polaron's mass by over a fifth. None of these numbers for the holes counts as a value, since in some directions their band turns back short of the energy at which its mass is fitted, so that the fitted masses jump from one direction to the next, and since in r²SCAN+rVV10 another valley at a point near k = (0, 0.23, 0), or a flat stretch of the band, lies within 0.05 eV of their edge, and the model leaves that out.", "Each band within 0.12 eV of an edge is calculated out to 0.4 Å⁻¹ from it, and interpolated smoothly between the calculated directions. The conductivity mass is from the carriers' mean squared speed in those bands, by Boltzmann's weights. Their kT is set to two fifths of the phonons' energy, so that a parabolic band's current would be carried at that energy.", "For the coupling and the range of masses, a band is taken as a parabola in each direction, which understates α and the polaron's mass where it flattens further out. Where it doesn't reach the phonons' energy, the parabola is fitted where it comes nearest to that, and is rough. In the coupling, a split-off band counts by its Boltzmann factor at 300 K, or is left out if it's over 0.04 eV away and flat in some direction. A polaron's mass is the conductivity mass times the factor that Feynman's whole solution gives for the ellipsoid that best fits its band.", "The lowest vibration at Γ, at 13 cm⁻¹, is too near zero to tell whether the crystal would distort.", "With so narrow a calculated gap, ε∞ and a light band's mass can be far off, and the polarons' values with them.", "The remaining notes are on the crystal's structure and ground state.", "Another structure of this formula, one from the Materials Project in space group Pnma too but with its atoms arranged differently, lies 23 meV per atom below the crystal."]}, "run_times": {"this_property": ["r²SCAN+rVV10 finite-difference Γ-point phonons with their ground state (20 atoms, 32 k-points): 2.4 min on 16 vCPUs (AMD EPYC).", "r²SCAN DFPT permittivity and Born charges with their ground state (20 atoms, 32 k-points, further k-points of its own for the field's response): 80 s on 16 vCPUs (AMD EPYC).", "r²SCAN+rVV10 single point with band energies, 2 runs (20 atoms, 20 k-points): 20 s (bands at 98 k-points) and 44 s (bands at 393 k-points) on 16 vCPUs (AMD EPYC).", "r²SCAN+rVV10 single point with band energies, 4 runs (20 atoms, 20 k-points): from 16 s (bands at 7 k-points) to 20 s (bands at 4 k-points) on 4 vCPUs (AMD EPYC), summing to 73 s.", "Together these used 81 vCPU-minutes."]}}